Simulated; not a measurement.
{"formula": "Li3PaU2S6", "space_group": "C2/m", "property": "band gap", "method": {"name": "HSE06, without phonons or spin–orbit coupling", "program": "dft", "known_error": "In our tests HSE06 left no gap in two magnets that are measured to have one of about 1 eV or more."}, "notes": ["The calculation keeps the crystal's symmetry, so it could miss a gap that needs orbitals or charges to order, or atoms to pair.", "The remaining notes are on the crystal's structure and ground state.", "Few compounds of Pa have been made, so a missing competing phase is likelier than usual.", "A partly filled 5f shell has several states in r²SCAN, and a calculation can end in one that is up to 0.1 eV per atom above the lowest, with another gap and another ranking of the magnetic orders.", "The ground state's moments on protactinium and uranium are the spins alone, without the orbital moments that spin–orbit coupling brings. The real moments on protactinium and uranium, and their order, may be quite different, or they may vanish.", "r²SCAN puts the filled 5f levels of protactinium and uranium too high and the empty ones too low, which can close a gap.", "r²SCAN can give a metal moments that are too large, or that the real one lacks, and can choose the wrong order."], "caution": "Some of these results are doubtful; see the notes after them.", "structure": {"cell": {"a": 6.709, "b": 11.63, "c": 6.751, "beta": 109.38}, "sites": [["Li", "2a", 0, 0, 0], ["Li", "4g", 0, 0.3329, 0], ["Pa", "2d", 0, 0.5, 0.5], ["U", "4h", 0, 0.1669, 0.5], ["S", "4i", 0.2578, 0, 0.7587], ["S", "8j", 0.249, 0.1641, 0.2395]], "relaxed_in": "r²SCAN", "starting_structure": "a calculated one from the Alexandria database"}, "values": {"band_gap_eV": 0.0}, "ground_state": {"method": "r²SCAN", "program": "dft", "energy_above_hull_meV_per_atom": 41, "band_gap_eV": 0.0, "band_gap_with_spin_orbit_eV": 0.0, "magnetic_order": "antiferromagnetic"}, "notes_on_the_results": {"notes": ["HSE06's state is the lower of two that were found with the d or f orbitals filled differently, by 13 meV per atom."]}, "run_times": {"this_property": ["HSE06 single point with band energies, 3 runs (24 atoms, 32 k-points, bands at 5 k-points, spin-polarised): 10 to 25 min each on 32 vCPUs (Intel Xeon), summing to 60 min.", "PBEsol+U single point, 3 runs (24 atoms, 9 k-points, spin-polarised): 35 s to 3.1 min each on 4 vCPUs (Intel Xeon), summing to 4.9 min.", "PBEsol+U single point (24 atoms, 9 k-points, spin-polarised): 81 s on 16 vCPUs (Intel Xeon).", "PBEsol+U search for the lowest filling of the orbitals (24 atoms, 9 k-points, spin-polarised, light settings): 3.4 min on 4 vCPUs (Intel Xeon).", "HSE06 single point with band energies, with its SCF unconverged, 2 runs (24 atoms, 32 k-points, bands at 5 k-points, spin-polarised): 5.2 to 5.5 min each on 32 vCPUs (Intel Xeon).", "Together these used 39 vCPU-hours."]}}